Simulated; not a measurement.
{"formula": "KV6O11", "space_group": "P2_1", "property": "band gap and magnetic moments under pressure", "method": {"name": "r²SCAN+U (U = 1 eV on V), from cells of slightly less and more volume with the shape and atoms relaxed, at 0 K", "program": "dft", "known_error": "In our tests of r²SCAN on nine mostly stiff crystals without moments, the gap's dE/d ln V was on average 1.0 eV from the measured one and its dE/dP 7 meV per GPa, though a soft crystal's error per GPa can be many times that, and those tests say nothing of a magnet's slopes."}, "notes": ["The remaining notes are on the crystal's structure and ground state.", "In our tests on oxides, the gap in r²SCAN with a U missed measured ones by 0.5 eV on average, and was about as often too wide as too narrow.", "r²SCAN+U can choose the wrong magnetic order, or give one to a crystal that really has none.", "With a U, an order of the d orbitals can distort a crystal far more than it really does."], "caution": "Some of these results are doubtful; see the notes after them.", "values": {"gap_slope_with_pressure_meV_per_GPa": null, "gap_slope_with_log_volume_eV": null, "least_direct_gap_slope_with_log_volume_eV": 0.85, "log_moment_slope_with_log_volume": 0.15, "hydrostatic_bulk_modulus_GPa": 177}, "structure": {"cell": {"a": 5.724, "b": 13.165, "c": 5.804, "beta": 119.03}, "sites": [["K", "2a", 0.1682, 0, 0.3344], ["V", "2a", 0.0032, 0.2503, 0.4933], ["V", "2a", 0.0072, 0.7522, 0.0138], ["V", "2a", 0.167, 0.5018, 0.3343], ["V", "2a", 0.486, 0.2505, 0.4914], ["V", "2a", 0.4979, 0.6056, 0.9962], ["V", "2a", 0.4981, 0.8977, 0.9988], ["O", "2a", 0.1509, 0.673, 0.8322], ["O", "2a", 0.1619, 0.3259, 0.8343], ["O", "2a", 0.1623, 0.3399, 0.3161], ["O", "2a", 0.1697, 0.6632, 0.3304], ["O", "2a", 0.1997, 0.0003, 0.8559], ["O", "2a", 0.3225, 0.1733, 0.169], ["O", "2a", 0.325, 0.8262, 0.6435], ["O", "2a", 0.3323, 0.8258, 0.1691], ["O", "2a", 0.3338, 0.172, 0.6564], ["O", "2a", 0.3377, 0.4991, 0.6749], ["O", "2a", 0.3439, 0.5001, 0.1431]], "relaxed_in": "r²SCAN+U (U = 1 eV on V)", "starting_structure": "a calculated one from the Materials Project"}, "ground_state": {"method": "r²SCAN+U", "program": "dft", "energy_above_hull_meV_per_atom": 10, "band_gap_eV": 0.42, "magnetic_order": "ferromagnetic"}, "notes_on_the_results": {"notes": ["With 2% less and more volume (steps of 0.02 in ln V), and the shape and atoms relaxed, in the same magnetic order, the pressure changes by +3.70 and −3.39 GPa, which is a bulk modulus of 177 GPa. Each 1% of volume changes a by 0.26%, b by 0.44% and c by 0.28%, and the angles too.", "The r²SCAN+U gap changes by +5 meV when squeezed and by +13 meV when stretched. Those make no single slope. The squeezed side alone gives a dE/d ln V of −0.26 eV and the stretched side 0.67, and neither counts as a result.", "The least direct gap changes by −13 meV when squeezed and by +21 meV when stretched, so its dE/d ln V is 0.85 eV and its dE/dP is −4.8 meV per GPa. The two sides differ, so that slope is rough.", "The integral of the spin density's size, which is 0.56 μB per atom, changes by −0.33% when squeezed and by +0.28% when stretched, so d ln m/d ln V is 0.15. The net moment doesn't change.", "A slope of under 1 eV in the volume is within the method's error, so even its sign is unsure.", "The remaining notes are on the crystal's structure and ground state.", "The crystal's structure is within 0.1 Å of space group Cmc2_1.", "The crystal's relaxation began in space group P6_3mc with 36 atoms in the primitive cell, and didn't keep that symmetry."]}, "run_times": {"this_property": ["r²SCAN+U relaxation in a fixed cell, 9 runs (36 atoms, 120 k-points, spin-polarised): from 3.0 min (1 step) to 19 min (9 steps) on 16 vCPUs, summing to 98 min.", "r²SCAN+U single point with band energies, 3 runs (36 atoms, 120 k-points, spin-polarised): from 67 s (bands at 47 k-points) to 3.3 min (bands at 46 k-points) on 16 vCPUs, summing to 5.5 min.", "Together these used 28 vCPU-hours."]}}